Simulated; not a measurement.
{"formula": "BaPt2P3", "space_group": "P2_1/c", "property": "relaxed structure and formation energy", "method": {"name": "r²SCAN", "program": "our DFT code", "known_error": "On compounds other than oxides and halides in our tests, it missed measured formation enthalpies by 0.06 eV per atom and volumes by 1.6% on average. Its competing phases and elements may have used any of our builds. Put on one zero, their energies agreed within 0.13 meV per atom in nine of ten, but about one magnetic run in fifty ended in another state."}, "notes": ["The values with spin–orbit coupling rest on a further run, with no atom moved. All the others leave it out. In our tests on six compounds, our DFT code and VASP differed by 0.01 eV per atom on average in the coupling's effect on the formation energy.", "The hull is built from a list of measured and predicted phases of these elements, in the same method. Most of those were relaxed by a learned potential and then loosely by DFT, which in a few left the potential's cell as it was.", "In our tests the cohesive energies of 22 transition metals missed by 0.4 eV per atom on average, and a compound carries its elements' errors in proportion.", "A label such as Pt1 counts that element's sites, in the structure's order.", "The formation energy is relative to bcc Ba, fcc Pt and black P (measured enthalpies usually start from red P or else from white P, which lies higher).", "Our list of phases has no other structure of this formula, so none was compared."], "caution": "Some of these results are doubtful; see the notes after them.", "values": {"formation_energy_eV_per_atom": -1.045, "energy_above_hull_meV_per_atom": 0, "cohesive_energy_eV_per_atom": 4.97, "band_gap_eV": 0.18, "gap_is_direct": false, "least_direct_gap_eV": 0.58, "density_g_per_cm3": 7.58, "volume_Å3_per_atom": 22.65, "magnetic_order": "none", "formation_energy_with_spin_orbit_eV_per_atom": -1.028, "band_gap_with_spin_orbit_eV": 0.17, "least_direct_gap_with_spin_orbit_eV": 0.58, "dimensions_of_bonding": 3, "is_polar": false, "nearest_neighbours_Å": {"P–P": 2.21, "Pt–P": 2.31, "Ba–P": 3.14}, "neighbours": {"Ba": "7 P at 3.14 to 3.79 Å and 4 Pt (1 at 3.36, 1 at 3.52 and 2 at 3.60 Å) [2 more P at 3.98 to 4.04 Å]", "Pt1 and Pt3": "4 P at 2.31 to 2.36 Å [PtP₄, with angles of 89 to 180°]", "Pt2": "4 P (2 at 2.35 and 2 at 2.44 Å) [PtP₄, flat, with angles of 55, 125 and 180°]", "P1": "1 P at 2.21 Å, 2 Pt at 2.34 and 2.36 Å and 3 Ba (1 at 3.22, 1 at 3.27 and 1 at 3.62 Å)", "P2": "1 P at 2.21 Å, 3 Pt (1 at 2.32, 1 at 2.33 and 1 at 2.44 Å) and 2 Ba at 3.45 and 3.79 Å", "P3": "1 P at 2.21 Å, 3 Pt (1 at 2.31, 1 at 2.32 and 1 at 2.35 Å) and 2 Ba at 3.14 and 3.66 Å"}, "shortest_distances_of_other_pairs_Å": {"Pt–Pt": 3.8}, "lowest_mixture_of_other_formulas": [{"formula": "PtP2", "space_group": "Pa-3", "share_of_atoms": 0.5, "formation_energy_eV_per_atom": -0.794, "structure_is_from": "the Materials Project"}, {"formula": "BaPtP", "space_group": "P2_13", "share_of_atoms": 0.5, "formation_energy_eV_per_atom": -1.257, "structure_is_from": "the Materials Project"}], "energy_above_that_mixture_meV_per_atom": -20}, "structure": {"cell": {"a": 8.365, "b": 5.802, "c": 11.7, "beta": 106.78}, "sites": [["Ba", "4e", 0.2403, 0.0861, 0.3521], ["Pt", "2a", 0, 0, 0], ["Pt", "2b", 0.5, 0, 0], ["Pt", "4e", 0.3384, 0.5161, 0.1613], ["P", "4e", 0.0693, 0.1207, 0.5699], ["P", "4e", 0.2757, 0.6158, 0.5829], ["P", "4e", 0.4551, 0.1522, 0.1746]], "relaxed_in": "r²SCAN", "before_relaxation": {"source": "a calculated one from the Materials Project", "space_group": "P2_1/c", "cell": {"a": 8.371, "b": 5.8, "c": 11.743, "beta": 106.97}, "sites": [["Ba", "4e", 0.2402, 0.0854, 0.3517], ["Pt", "2a", 0, 0, 0], ["Pt", "2b", 0.5, 0, 0], ["Pt", "4e", 0.3386, 0.5162, 0.1614], ["P", "4e", 0.0697, 0.1205, 0.5694], ["P", "4e", 0.2761, 0.6155, 0.5829], ["P", "4e", 0.4551, 0.152, 0.1741]]}}, "notes_on_the_results": {"notes": ["DFT reaches this structure both by itself and after a learned potential has taken the relaxation's first steps. No distortion of lower symmetry was looked for, except any that an order of spins or orbitals brings, so the crystal may be unstable against one.", "With a gap as narrow as this crystal's, r²SCAN can put the wrong valley lowest, as it does in Ge.", "Through its 7 P, Ba shares edges with 1 Ba and 8 Pt, and corners with 8 Ba and 2 Pt. Through its 4 P, Pt1 shares edges with 4 Ba, and corners with 2 Ba and 6 Pt (Pt–P–Pt 121 to 126°). Through its 4 P, Pt2 shares edges with 4 Ba, and corners with 8 Pt (Pt–P–Pt 107 to 123°). Through its 4 P, Pt3 shares edges with 4 Ba, and corners with 1 Ba and 7 Pt (Pt–P–Pt 107 to 126°).", "No moments survive from a start with parallel spins.", "The band gap is indirect, from the zone-boundary point k = (0.5, 0, 0) to a point near k = (0.5, 0.44, 0). The least direct gap lies at a point near k = (0.16, 0.46, 0.08). Here k is in the reciprocal axes of the conventional cell.", "In r²SCAN, a gap as narrow as this crystal's is often half the real one, or less."]}, "run_times": {"relaxation_and_ground_state": ["The learned potential PET-MAD, first guess at the structure, which DFT may not use (24 atoms): 11 s on 4 vCPUs (Intel Xeon).", "Our DFT code, r²SCAN single point, 6 runs (24 atoms): from 27 s (24 k-points) to 71 s (80 k-points) on 4 vCPUs, summing to 4.6 min.", "Our DFT code, r²SCAN relaxation (24 atoms, 36 k-points, 7 steps): 4 s on one H100 GPU.", "Our DFT code, r²SCAN relaxation (24 atoms, 18 k-points, 4 steps): 80 s on 4 vCPUs (AMD EPYC 7R43).", "Our DFT code, r²SCAN single point with band energies, 5 runs (24 atoms, 50 k-points): from 21 s (bands at 17 k-points) to 88 s (bands at 110 k-points) on 4 vCPUs, summing to 5.0 min.", "Our DFT code, r²SCAN+SOC single point with band energies (24 atoms, 24 k-points, bands at 15 k-points): 55 s on 4 vCPUs (AMD EPYC 9R45).", "Together these used 48 vCPU-minutes and 4 s of an H100."]}}